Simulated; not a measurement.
{"formula": "RuZn8", "space_group": "I4/mmm", "property": "plasma frequency and Fermi velocity", "method": {"name": "r²SCAN", "program": "The DFT code and BoltzTraP2 26.3.1", "known_error": "In our tests on 28 metals, its plasma frequencies missed the measured ones by 13% in the median and were mostly too high, most of all in the magnets Fe and FeSn, at 1.7 and 2.6 times the measured."}, "notes": ["BoltzTraP2 interpolated the bands from 9792 irreducible k-points. The sums over the Fermi surface are at 300 K, without spin–orbit coupling. The plasma frequency is Drude's, unscreened. All electrons are taken to have one mean free path λ, which isn't calculated. Correlations that make electrons heavier are left out.", "These are the figures of the magnetic order that is given, and can change much with that order."], "caution": "The crystal's structure or ground state is in some doubt; see the notes after the results.", "structure": {"cell": {"a": 8.309, "c": 3.592}, "sites": [["Ru", "2a", 0, 0, 0], ["Zn", "8h", 0.3343, 0.3343, 0], ["Zn", "8i", 0.3322, 0, 0]], "relaxed_in": "r²SCAN", "starting_structure": "a calculated one from the Alexandria database"}, "values": {"plasma_frequency_eV": 5.6, "rms_fermi_velocity_1e5_m_per_s": 7.28, "resistivity_times_mean_free_path_1e-16_ohm_m2": 12.6, "lowest_plasma_frequency_eV": 5.35, "highest_plasma_frequency_eV": 6.07, "resistivity_times_mean_free_path_along_best_axis_1e-16_ohm_m2": 12.1, "resistivity_times_mean_free_path_along_worst_axis_1e-16_ohm_m2": 12.9}, "ground_state": {"method": "r²SCAN", "program": "dft", "energy_above_hull_meV_per_atom": 98, "magnetic_order": "antiferromagnetic", "kind_of_order_is_decided_in_this_method": false}, "notes_on_the_results": {"notes": ["The plasma frequency is 5.35 eV in the ab plane and 6.07 along c, with a root mean square of 5.60. On their own k-mesh, these sums have 0.31 states per eV and atom at the Fermi level.", "The resistivity times λ is 12.9 × 10⁻¹⁶ Ω m² in the ab plane and 12.1 along c, with a harmonic mean of 12.6.", "The remaining notes are on the crystal's structure and ground state.", "The magnetic order is undecided, since the lowest states are too close to rank with confidence. DFT often gives a metal weak moments that the real one lacks, so this one's may not be real.", "The ground state leaves out spin–orbit coupling, which is strong on Ru, and can change or remove the moments, and with them the order and any gap."]}, "run_times": {"this_property": ["r²SCAN single point with band energies, 29 runs (18 atoms, 540 k-points, spin-polarised): from 27 s (bands at 45 k-points) to 5.3 min (bands at 816 k-points) on 16 vCPUs, summing to 55 min.", "BoltzTraP2, band interpolation and Boltzmann transport, 5 runs (18 atoms, 16 bands): from 10 s (45 irreducible k-points) to 24 s (1,404 irreducible k-points) on 4 vCPUs (AMD EPYC), summing to 74 s.", "BoltzTraP2, band interpolation and Boltzmann transport, 2 runs (18 atoms, 16 bands): 4.2 min (3,678 irreducible k-points) and 8.8 min (9,792 irreducible k-points) on 32 vCPUs.", "Together these used 22 vCPU-hours."]}}